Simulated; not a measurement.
{"formula": "Tl2Ba4O6(CO3)", "space_group": "Cm", "property": "refractive index and optical absorption", "method": {"name": "r²SCAN by independent particles, moved to HSE06's gap, without excitons, local fields, phonons or spin–orbit coupling", "program": "dft", "known_error": "In our tests on 54 crystals with direct gaps over 1.2 eV, it missed the refractive index measured below the gap by 3% on average, while Abbe numbers were about a quarter too high, and absorption near the edge was often only half the measured."}, "notes": ["If p, d or f levels of Tl form a band edge, spin–orbit coupling mixes them, which can brighten a weak or forbidden transition, though not one that parity forbids, and can shrink the spread between polarisations.", "The onsets share the error of HSE06's gap. In our tests on 150 semiconductors to which it gave 1 to 4 eV, HSE06 missed the measured gap by 0.3 eV on average, and was up to about 1 eV too narrow in ionic ones.", "The remaining notes are on the crystal's structure and ground state.", "The gap in r²SCAN is typically 20 to 30% too narrow, by our tests."], "caution": "The crystal's structure or ground state is in some doubt; see the notes after the results.", "values": {"refractive_index_at_long_wavelengths": 1.97, "electronic_permittivity": 3.89, "refractive_index_at_589_nm": 2.04, "refractive_index_at_589_nm_by_polarisation": {"nearly perpendicular to the ab plane": 2.01, "at 3° from a": 2.04, "along b": 2.07}, "birefringence_at_long_wavelengths": 0.065, "birefringence_at_589_nm": 0.057, "abbe_number": 18, "onset_of_direct_absorption_at_1_per_μm_eV": 3.39, "onset_above_band_gap_eV": 0.68, "onset_of_direct_absorption_at_10_per_μm_eV": 3.66, "direct_absorption_at_589_nm_per_μm": 0, "efficiency_of_an_ideal_solar_cell_0.5_μm_thick_by_direct_absorption_percent": 1.3}, "structure": {"cell": {"a": 7.526, "b": 19.303, "c": 5.365, "beta": 134.35}, "sites": [["Tl", "4b", 0, 0.2482, 0], ["Ba", "4b", 0.0263, 0.1122, 0.5547], ["Ba", "4b", 0.0289, 0.3879, 0.5618], ["C", "2a", 0.5743, 0, 0.0665], ["O", "2a", 0.3421, 0, 0.7799], ["O", "2a", 0.6472, 0, 0.3669], ["O", "2a", 0.7393, 0, 0.0528], ["O", "4b", 0.0348, 0.1404, 0.069], ["O", "4b", 0.0364, 0.3548, 0.075], ["O", "4b", 0.0682, 0.2503, 0.6332]], "relaxed_in": "r²SCAN", "starting_structure": "a guess, made by putting other elements into another crystal's structure, and relaxing or resizing it with learned potentials"}, "ground_state": {"method": "r²SCAN", "program": "dft", "energy_above_hull_meV_per_atom": 0, "magnetic_order": "none"}, "notes_on_the_results": {"notes": ["Every transition is moved up by 0.94 eV, which makes the least direct gap 3.36 eV, as in HSE06. The band gap in HSE06 is 2.72 eV, and without phonons nothing is absorbed between the two.", "The transition across r²SCAN's least direct gap, at Γ, is weak: its Kane energy 2|p|²/m is 0.78 eV, as a mean over polarisations. The first transition at that point whose mean Kane energy is 1 eV or more lies 0.15 eV higher.", "Some polarisation reaches 1 per μm at 3.36 eV, and at 3.51 eV all of them do, a spread of 0.14 eV. The first polarisation lies perpendicular to the ab plane and the last along a, 90° apart.", "Up to 10 eV, the mean ε₂, smoothed by 0.1 eV, has peaks of 1.9 at 3.9 eV, 2.2 at 4.8 eV, 4.1 at 6.7 eV and 4.6 at 9.0 eV.", "Sunlight (AM1.5G) offers 3.8 mA/cm² above the band gap of 2.72 eV, of which a film 500 nm thick on a mirror, with no reflection at its front, absorbs 0.6 by direct transitions. With only the radiative loss of a perfect absorber with that gap, a film's efficiency would be 1.3%. With so indirect a gap a real film also absorbs with a phonon's help, as silicon does, and could be far more efficient.", "The remaining notes are on the crystal's structure and ground state.", "The crystal's relaxation moved far from the starting structure."]}, "run_times": {"this_property": ["HSE06 single point with band energies (16 atoms, 40 k-points, bands at 4 k-points): 19 s on 16 vCPUs (AMD EPYC).", "r²SCAN single point with independent-particle optics (16 atoms, 64 k-points, 138 bands, k·p interpolation between the k-points): 4.0 min on 4 vCPUs (Intel Xeon).", "r²SCAN single point with independent-particle optics (16 atoms, 64 k-points, 1 k-point for the optics, 45 empty bands): 2.1 min on 4 vCPUs (Intel Xeon).", "Together these used 29 vCPU-minutes."]}}